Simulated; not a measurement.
{"fragment": "Al(Me-amd)(C2H5)", "formula": "AlC6H14N2", "abbreviations": {"Me-amd": "N,N'-dimethylacetamidinate, C4H9N2"}, "face": "RuAl(110)", "about": "Part of a network of reactions for the thermal atomic layer deposition of RuAl on itself. The slab was cut from the crystal at rev-vdW-DF2's lattice (a = 2.993 Å), and is 6.3 Å thick, with its lowest 50% of atoms held and Al and Ru outermost. In rev-vdW-DF2 its surface energy is 42% above that of the lowest face that was tried, (100), at chemical potentials midway between those of the film's equilibria with its two neighbouring solids. In rev-vdW-DF2's tests of this slab with Cl, CO and an adatom, a finer k-mesh than the energies' moved an energy of adsorption by up to 0.007 eV (0.4%), a wider cell (where the site was the same) by 0.01 eV (0.6%), and more held layers by 0.05 eV (2.7%), where the percentages are of those energies' mean size. The clean slab has no moment in rev-vdW-DF2, but r²SCAN+rVV10 has a magnetic state that is 1 meV an atom lower, which isn't used.", "method": "Plane-wave PAW DFT. rev-vdW-DF2 made the structures and vibrations, from starts that learned potentials proposed, and r²SCAN+rVV10, optB88-vdW and RPBE are single points on those structures. optB88-vdW is close kin to rev-vdW-DF2, so their agreement shows little, and RPBE has no dispersion, so it binds large fragments too weakly. A star marks what is adsorbed. Each fragment is alone in its cell on a clean face, where a film that grows is crowded and rough. Energies are electronic, with no zero-point energy unless they say so. The slab is Al32Ru32, with its lowest 32 atoms held, in a cell of 1.01 nm² by 25 Å, with a dipole correction. Its k-mesh is 2×2 shifted for structures and 3×3 for energies, which are extrapolated from a Gaussian smearing of 0.2 eV. Each energy had a search for lower electronic states. rev-vdW-DF2's also tested for a magnet, and the other methods have spin only where it found one. Free molecules and solids were relaxed in rev-vdW-DF2 too, in cells and meshes of their own, and each method has one cutoff for them and the slab. Atoms count as bonded within 1.22 times the sum of their covalent radii plus 0.1 Å, and hollows of different stacking aren't told apart. Wavenumbers are with the slab held still, so by the reduced mass the stretch of a bond to one of its atoms is too low, by up to about half where that atom is much the lighter.", "search": "The learned potential PET-MAD relaxed 112 starts, which were made by docking it at random sites. It then tried 96 changes to the lowest. Another learned potential relaxed 144 more starts. DFT relaxed 5 of the proposed structures.", "known_errors": ["Against 9 binding energies of H, O and small molecules on Ru, Rh and Ir, derived from measurements, the mean absolute error was 0.33 eV (29% of the mean size) in rev-vdW-DF2, 0.49 (43%) in r²SCAN+rVV10, 0.33 (29%) in optB88-vdW and 0.29 (25%) in RPBE. In rev-vdW-DF2, all of them were too strong. RPBE's error is mostly that of NH₃ and two alkanes, which it binds too weakly or not at all. In rev-vdW-DF2, 7 differences between them of over 0.2 eV (0.61 on average) were 25% off, and 100% had the right sign. So rev-vdW-DF2 missed our pass mark (0.2 eV and 25%, with differences under 50% off and 85% right in sign). Trends between faces are barely tested. No measured case had a halogen, a precursor or a large ligand, or was on Mo or a compound.", "In all 26 whole reactions that were checked against tabulated enthalpies (of metal halides, carbonyls and RuO₄), all four methods put the way from the gaseous precursor to the film too far uphill, by a mean 1.6 to 1.9 eV a molecule (47% to 57% of the mean size). Their spread doesn't show this error, and how it's shared among the steps is unknown.", "A random 75 early fragments were searched again, about three times as hard and from another seed. In rev-vdW-DF2 that found a state over 0.1 eV lower (3% of a mean formation energy) in 6 of them, by at most 0.8 eV. The larger ones among them had had about 50 to 65 starts on PET-MAD, where later ones have 112."], "first_starts_that_became_something_else_on_PET-MAD": {"Al(Me-amd)* + C2H5*": 4, "Al(CH3NC(CH2)NCH3)(C2H5)* + H*": 2}, "formation_energy_eV": {"reaction": "Al(solid) + 6 CH4(g) + 2 NH3(g) → Al(Me-amd)(C2H5)* + 8 H2(g)", "rev-vdW-DF2": 2.61, "r²SCAN+rVV10": 3.1, "optB88-vdW": 2.31, "RPBE": 5.4, "range": "3.09 eV, 92% of their mean size (0.79 eV without RPBE)", "signs": "agree"}, "in_rev-vdW-DF2": {"bonded": "Al to 2 Al and 2 Ru; N to 1 Ru", "bonds_to_the_slab_Å": {"Al1–Ru(s)": [2.51, 2.78], "Al1–Al(s)": [2.95, 3.17], "N19–Ru(s)": [2.3]}, "own_bonds_Å": {"Al1–C2": 2.0, "C2–C5": 1.53, "Al1–N13": 1.99, "C9–N13": 1.45, "Al1–C14": 2.43, "N13–C14": 1.32, "C14–C15": 1.49, "Al1–N19": 2.03, "C14–N19": 1.38, "N19–C20": 1.47}, "bader_charge_e": 0.58, "bader_charges_e": {"Al1": 2.12, "C2": -0.61, "C5": 0.02, "C9": 0.34, "N13": -1.35, "C14": 0.95, "C15": -0.01, "N19": -1.26, "C20": 0.33}, "work_function_eV": {"clean": 4.91, "with_it": 3.76}, "d_band_centre_of_the_bonded_atoms_when_clean_eV": -0.83, "largest_move_of_a_slab_atom_Å": 0.2, "wavenumbers_cm-1": "36 47 57 66 86 87 94 107 118 122 170 178 213 244 257 263 270 293 309 335 413 513 551 564 592 608 786 886 920 936 987 992 1033 1078 1091 1112 1132 1135 1176 1205 1308 1329 1338 1383 1386 1393 1396 1408 1423 1425 1429 1430 1432 1436 1537 2702 2837 2856 2890 2903 2918 2924 2939 2944 2969 2976 2994 3019 3049", "poses_and_their_eV_above_it_on_the_structures_mesh": [["Al to 2 Al and 2 Ru; N to 1 Ru", 0.0], ["Al to 1 Al and 2 Ru; N to 1 Ru", 0.02], ["Al to 2 Al and 2 Ru; N to 1 Al and 1 Ru; C to 1 Al and 1 Ru; N to 1 Ru", 0.11], ["Al to 1 Al and 2 Ru; N to 1 Al; C to 1 Ru; N to 1 Ru", 0.13]], "structure_Å": "Al1 0.00 0.00 2.17; C2 -1.45 0.22 3.53; H3 -1.87 -0.79 3.71; H4 -0.92 0.50 4.46; C5 -2.57 1.22 3.27; H6 -2.20 2.26 3.18; H7 -3.34 1.22 4.06; H8 -3.11 1.00 2.31; C9 2.29 -1.95 3.43; H10 3.12 -2.22 2.74; H11 2.70 -1.87 4.45; H12 1.56 -2.77 3.41; N13 1.64 -0.72 3.03; C14 2.23 0.45 3.02; C15 3.60 0.70 3.56; H16 3.68 0.42 4.62; H17 4.32 0.07 3.00; H18 3.91 1.75 3.43; N19 1.43 1.42 2.46; C20 1.49 2.76 3.05; H21 2.33 3.35 2.64; H22 0.56 3.29 2.81; H23 1.59 2.70 4.15; Al(s) 2.04 -1.02 -0.04; Al(s) -1.33 1.39 -0.07; Ru(s) 1.26 1.45 0.16; Ru(s) -0.55 -1.09 -0.03"}, "run_times": ["a search for a fragment's poses with the learned potential PET-MAD (87 atoms): 721 s on 16 vCPUs (AMD EPYC).", "relaxations with a learned potential, and not DFT (87 atoms): 32 s on one shared H100.", "rev-vdW-DF2 relaxation of a slab, 6 runs (64 to 87 atoms): 22 to 353 s each on 16 vCPUs (AMD EPYC, Intel Xeon).", "rev-vdW-DF2 single point on a slab, with a search for lower electronic states, 4 runs (64 to 87 atoms): 15 to 615 s each on 16 vCPUs (AMD EPYC, Intel Xeon).", "r²SCAN+rVV10 single point on a slab, with a search for lower electronic states, 2 runs (64 to 87 atoms): 202 to 212 s each on 16 vCPUs (Intel Xeon).", "optB88-vdW single point on a slab, with a search for lower electronic states, 2 runs (64 to 87 atoms): 29 to 39 s each on 16 vCPUs (AMD EPYC).", "RPBE single point on a slab, with a search for lower electronic states, 2 runs (64 to 87 atoms): 24 to 56 s each on 16 vCPUs (AMD EPYC).", "rev-vdW-DF2 force constants of an adsorbate by finite differences in the DFT code, 4 runs (87 atoms): 579 to 1,119 s each on 16 vCPUs (Intel Xeon)."]}